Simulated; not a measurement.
{"material": "amorphous HfSiO₄", "defect": "interstitial Cu", "method": "These results are calculated by density functional theory, in the hybrid HSE06 unless a key names another functional. The film is modelled by 6 periodic cells, with no surface, which were chosen from 8 for a low energy, a wide gap and few dangling bonds. First the learned potential PET-MAD-S 1.6 quenched them from the melt at about 70 K/ps, with springs to keep hot anions from pairing. r²SCAN then aged each by keeping whichever of over 100 local disturbances lowered it, and r²SCAN+rVV10 relaxed it to zero stress. Plain r²SCAN then relaxed its atoms once more. Each site is a random hollow of a cell. The film only relaxes about the defect, and isn't melted or annealed with it, so an impurity that was there during growth may be bonded otherwise. The search can move the defect by a bond or more, and to another place at each charge. Our plane-wave PAW DFT code relaxed each charge at fixed volume and spin, first in r²SCAN (500 eV) from distorted starts and from the neighbouring charges' structures, and then in HSE06 (450 eV) from the best of those, and at some sites also from the bond that two holes make in the cell with nothing added, at Γ. Spin–orbit coupling and zero-point motion are left out. Charged cells have Kumagai and Oba's correction, and vertical levels that of Gake et al., both in our own code, with the film's dielectric constants from perturbation theory in r²SCAN, at Γ in one to three of its cells. A carrier that is trapped away from the defect gets a point charge of its own, even in a neutral cell. Where such a neutral has one pair and no spin, the defect's point charge is shifted by the dipole of the ions' moves. With a distant carrier the correction is rough, and can be off by more than the error stated below.", "known_error": "In our tests, mostly on vacancies, H and main-group guests in oxides and nitrides, a site's thermodynamic level in HSE06 moved by 0.05 eV in VASP at the same structures (root mean square), by 0.2 in a cell four times as large, and by 0.2 with 60% more starts, which moved a mean of six sites by 0.1. Most hardly moved, and a few by 1 eV or more. Those starts moved HSE06's vertical levels by 0.4 eV, and formation energies in both HSE06 and r²SCAN by 0.2, apart from two sites in Si₃N₄. Where we compared them, HSE06's gaps of such cells lay from about 1.5 eV under measured ones (SiO₂ and AlN) to about 1 over (Nb₂O₅), so whether a level near an edge is in a real film's gap isn't settled.", "check_against_measurements": "In HSE06, eleven vertical levels in amorphous oxides were 0.9 eV from measured absorption, photoemission and detrapping energies (root mean square), which misses our bar of 0.6, though an absorption also has the attraction that these leave out. The error in a change was 1.2 eV, against 2.1 for predicting none. HSE06's thermodynamic levels in two silicate glasses failed against redox potentials in melts: under 80% of pairs were in order, and changes were worse than predicting none. A melt compensates each charge and these cells don't, and the errors follow the defect's charge, by about 1 eV for each unit.", "definitions": "A level is the Fermi level at which two relaxed charges are equal in energy, whatever barrier lies between them. A vertical level keeps the atoms of its first charge, and has no attraction between electron and hole. Each method's edges are its own highest filled and lowest empty levels of the same cell with nothing added. They can be tail states, and they and the film's own traps can lie on the miscoordinated atoms that a fast quench leaves. U is the level at which a charge gains an electron less that at which it loses one. It is given only at sites where every carrier is on or beside the defect, and the spin on the Cu changes in both steps with no bond between anions made or broken, so its mean needn't be the difference of the mean levels. A carrier counts as spread if under about half of it lies in a sphere of 15 atoms' volume. So small a cell can't hold a shallow, hydrogen-like state. A state with no unpaired electron is spin-restricted. Each method has its own state of each charge, which is the lowest that it found before any correction, except that one with a spread carrier has to be 0.7 eV lower to count, and one with a carrier trapped elsewhere 0.5 eV. Charges that weren't tried can be lower, as the film itself can trap further carriers. A bond is any contact within 0.45 Å of the covalent radii's sum that no third atom bridges at over 80°. But two cations, or two anions, that have two N or O neighbours in common count as bonded only if they share a filled orbital near the gap. Formation energies have the Fermi level at the method's own valence edge, and exchange atoms with fcc Cu. They leave out what the glass itself gained, where undoing the defect shows a gain. If the Cu held all the change, its formal valence would be the charge. An atom's spin or share is that in its Voronoi cell. Where a state lists contacts between the film's cations, two that have an N or O neighbour in common appear only if they share a filled orbital near the gap. A real bond can be missing from that list.", "charges_tried": ["+3", "+2", "+1", "0", "−1"], "site": "4 of 6", "place_angstrom": [1.92, 9.59, 0.65], "the_host_cells_atoms_by_number_of_bonds_in_r2scan": {"Hf": {"5": 4, "6": 9, "7": 5}, "O": {"2": 37, "3": 33, "4": 2}, "Si": {"4": 18}}, "structure_before_relaxing_made_from_the_r2scan_host": {"lattice_angstrom": [[11.671, 0.136, -0.065], [0.136, 11.793, 0.113], [-0.066, 0.114, 11.023]], "positions_angstrom": {"Hf1": [11.41, 11.2, 8.56], "Hf2": [4.65, 9.94, 5.41], "Hf3": [6.62, 8.73, 2.95], "Hf4": [5.67, 0.86, 3.98], "Hf5": [9.27, 8.8, 1.05], "Hf6": [10.23, 3.2, 1.16], "Hf7": [3.83, 8.27, 1.97], "Hf8": [5.29, 6.45, 5.55], "Hf9": [5.61, 5.52, 9.22], "Hf10": [6.31, 8.98, 8.08], "Hf11": [10.28, 2.3, 8.36], "Hf12": [6.39, 11.01, 0.47], "Hf13": [8.24, 10.66, 5.15], "Hf14": [5.71, 2.35, 0.66], "Hf15": [7.97, 11.83, 8.65], "Hf16": [9.15, 7.39, 5.7], "Hf17": [7.79, 4.68, 6.71], "Hf18": [9.25, 2.15, 4.93], "O19": [7.54, 10.64, 6.95], "O20": [0.67, 1.09, 8.43], "O21": [11.48, 3.58, 7.49], "O22": [1.17, 6.86, 9.68], "O23": [1.81, 2.32, 6.34], "O24": [0.93, 4.69, 5.54], "O25": [10.71, 7.82, 8.32], "O26": [3.38, 10.98, 4.02], "O27": [9.76, 3.53, 10.1], "O28": [8.96, 8.13, 10.3], "O29": [9.8, 1.26, 1.34], "O30": [9.29, 5.88, 3.7], "O31": [0.27, 10.84, 6.74], "O32": [4.72, 10.29, 7.57], "O33": [9.98, 5.2, 1.3], "O34": [6.14, 0.87, 2.03], "O35": [3.28, 0.73, 7.89], "O36": [2.2, 9.01, 2.75], "O37": [5.1, 0.8, 10.74], "O38": [0.75, 9.47, 9.25], "O39": [7.55, 3.04, 0.27], "O40": [1.28, 7.79, 7.23], "O41": [2.63, 3.85, 2.88], "O42": [7.49, 4.55, 8.91], "O43": [5.82, 8.44, 6.19], "O44": [0.48, 3.04, 1.47], "O45": [7.77, 3.82, 4.8], "O46": [8.24, 8.19, 7.69], "O47": [6.71, 10.28, 9.63], "O48": [8.19, 11.91, 10.83], "O49": [2.85, 3.02, 0.34], "O50": [10.01, 11.86, 4.85], "O51": [3.21, 7.4, 0.32], "O52": [4.95, 3.49, 9.88], "O53": [6.02, 0.78, 8.04], "O54": [11.15, 2.63, 5.03], "O55": [9.58, 10.19, 8.83], "O56": [1.72, 5.28, 0.78], "O57": [2.62, 9.2, 5.48], "O58": [9.0, 2.96, 6.75], "O59": [11.02, 7.04, 5.2], "O60": [4.76, 8.36, 3.94], "O61": [8.16, 2.05, 8.95], "O62": [5.77, 5.23, 7.15], "O63": [3.35, 5.34, 9.81], "O64": [4.64, 2.51, 4.15], "O65": [10.49, 0.72, 9.95], "O66": [5.55, 7.44, 8.97], "O67": [5.17, 9.63, 1.46], "O68": [9.67, 0.57, 7.51], "O69": [6.45, 5.68, 0.0], "O70": [5.45, 6.95, 2.13], "O71": [7.2, 4.95, 2.42], "O72": [1.85, 6.92, 4.72], "O73": [10.32, 10.45, 0.78], "O74": [4.59, 5.15, 4.21], "O75": [0.56, 10.4, 4.23], "O76": [7.75, 9.99, 1.79], "O77": [9.26, 3.27, 3.03], "O78": [0.17, 5.55, 3.18], "O79": [9.28, 5.81, 6.89], "O80": [6.27, 10.54, 4.17], "O81": [7.31, 6.32, 5.37], "O82": [7.77, 7.42, 1.72], "O83": [2.49, 3.04, 8.75], "O84": [10.49, 7.73, 2.14], "O85": [10.0, 9.55, 5.61], "O86": [8.04, 8.71, 4.37], "O87": [7.51, 0.94, 4.7], "O88": [4.97, 3.69, 1.9], "O89": [4.8, 0.22, 5.76], "O90": [3.67, 6.99, 6.59], "Si91": [9.37, 8.56, 8.81], "Si92": [6.72, 6.18, 1.47], "Si93": [3.33, 3.66, 9.94], "Si94": [0.61, 7.98, 8.66], "Si95": [10.43, 6.18, 2.49], "Si96": [9.82, 11.92, 0.34], "Si97": [11.12, 10.73, 5.34], "Si98": [4.7, 0.16, 7.4], "Si99": [4.22, 3.85, 3.33], "Si100": [2.11, 9.98, 4.02], "Si101": [0.49, 3.26, 6.1], "Si102": [2.05, 1.76, 7.84], "Si103": [0.53, 5.99, 4.7], "Si104": [2.3, 6.34, 10.68], "Si105": [8.12, 3.38, 9.85], "Si106": [1.89, 3.8, 1.45], "Si107": [8.33, 4.56, 3.47], "Si108": [2.34, 7.66, 6.06], "Cu109": [1.92, 9.59, 0.65]}}, "gap_in_hse06_ev": 5.93, "gap_in_r2scan_ev": 4.77, "levels": [{"charges": "+3/+2", "above_valence_edge_in_hse06_ev": 0.46, "below_conduction_edge_in_hse06_ev": 5.48, "above_valence_edge_in_r2scan_ev": -0.2, "notes_on_hse06": ["Here a carrier lies mainly on the film's atoms beyond the defect's first neighbours at charge +3, in a trap that the film has anyway or that the defect made."]}, {"charges": "+2/+1", "above_valence_edge_in_hse06_ev": 1.18, "below_conduction_edge_in_hse06_ev": 4.75, "above_valence_edge_in_r2scan_ev": 0.43}, {"charges": "+1/0", "above_valence_edge_in_hse06_ev": 4.95, "below_conduction_edge_in_hse06_ev": 0.98, "above_valence_edge_in_r2scan_ev": 4.09}, {"charges": "0/−1", "above_valence_edge_in_hse06_ev": 4.23, "below_conduction_edge_in_hse06_ev": 1.71, "above_valence_edge_in_r2scan_ev": 3.26}, {"charges": "+1/−1", "above_valence_edge_in_hse06_ev": 4.59, "below_conduction_edge_in_hse06_ev": 1.34, "above_valence_edge_in_r2scan_ev": 3.67}], "vertical_levels": [{"from_charge": "+2", "to_charge": "+1", "above_valence_edge_in_hse06_ev": 2.52, "below_conduction_edge_in_hse06_ev": 3.41}, {"from_charge": "+1", "to_charge": "+2", "above_valence_edge_in_hse06_ev": -0.11, "below_conduction_edge_in_hse06_ev": 6.05, "notes_on_hse06": ["Here it lies within the valence band."]}, {"from_charge": "0", "to_charge": "+1", "above_valence_edge_in_hse06_ev": 2.26, "below_conduction_edge_in_hse06_ev": 3.67}, {"from_charge": "0", "to_charge": "−1", "above_valence_edge_in_hse06_ev": 5.6, "below_conduction_edge_in_hse06_ev": 0.33}, {"from_charge": "−1", "to_charge": "0", "above_valence_edge_in_hse06_ev": 2.25, "below_conduction_edge_in_hse06_ev": 3.68}], "u_by_charge_in_hse06_ev": {"+1": 3.77, "0": -0.72}, "states_in_hse06": [{"charge": "+3", "unpaired_electrons": 2, "carriers": "some trapped elsewhere in the film", "lowest_of_the_charges_tried_at_fermi_levels": "below 0.46 eV", "formation_energy_in_r2scan_ev": -1.51, "correction_included_in_hse06_ev": 2.02, "bonds_of_the_added_Cu": "O at 1.92, O at 1.94, O at 2.10, O at 2.18 Å", "atoms_with_most_spin": [{"atom": "Cu109", "spin": 0.81}, {"atom": "O37", "spin": 0.77, "from_the_added_atom_angstrom": 6.4, "bonds": "Hf at 2.07, Hf at 2.12 Å"}, {"atom": "O34", "spin": 0.19, "from_the_added_atom_angstrom": 6.6, "bonds": "Hf at 2.11, Hf at 2.12, Hf at 2.27 Å"}], "other_minima": [{"uncorrected_energy_over_this_in_hse06_ev": 0.1, "unpaired_electrons": 0}], "unpaired_electrons_tried_in_either_method": [0, 2], "starts": {"HSE06": 3, "r²SCAN": 21}, "largest_force_ev_per_angstrom": 0.011, "relaxed_positions_of_atoms_that_moved_over_0.15_angstrom": {"Hf2": [4.58, 9.8, 5.5], "Hf4": [5.49, 0.77, 3.97], "Hf5": [9.08, 8.73, 0.93], "Hf14": [5.55, 2.52, 0.69], "O30": [9.39, 5.98, 3.62], "O33": [10.18, 5.25, 1.26], "O34": [5.81, 0.8, 1.87], "O36": [1.96, 9.15, 2.69], "O40": [1.41, 7.73, 7.33], "O43": [6.08, 8.56, 6.09], "O44": [0.61, 2.94, 1.46], "O48": [8.29, 11.75, 10.93], "O49": [3.07, 3.02, 0.4], "O53": [5.94, 0.69, 8.2], "O57": [2.4, 9.37, 5.45], "O59": [11.08, 7.18, 5.18], "O65": [10.58, 0.57, 10.03], "O72": [1.95, 6.9, 4.83], "O73": [10.39, 10.39, 1.07], "O74": [4.56, 5.15, 4.36], "O75": [0.44, 10.51, 4.06], "O78": [0.31, 5.78, 3.16], "O84": [10.59, 7.86, 1.98], "O87": [7.39, 0.92, 4.56], "O88": [5.07, 3.78, 2.07], "O90": [3.86, 7.64, 6.45], "Si95": [10.56, 6.26, 2.43], "Si100": [2.06, 10.15, 4.02], "Si108": [2.33, 7.83, 6.07], "Cu109": [0.11, 9.44, 2.19]}}, {"charge": "+2", "unpaired_electrons": 1, "carriers": "on or beside the defect", "lowest_of_the_charges_tried_at_fermi_levels": "above 0.46 eV and below 1.18 eV", "formation_energy_in_r2scan_ev": -1.71, "correction_included_in_hse06_ev": 1.11, "bonds_of_the_added_Cu": "O at 1.92, O at 1.94, O at 2.06, O at 2.21 Å", "atoms_with_most_spin": [{"atom": "Cu109", "spin": 0.81}], "unpaired_electrons_tried_in_either_method": [1], "starts": {"HSE06": 2, "r²SCAN": 14}, "largest_force_ev_per_angstrom": 0.034, "relaxed_positions_of_atoms_that_moved_over_0.15_angstrom": {"Hf5": [9.03, 8.77, 0.92], "O28": [8.8, 8.1, 10.2], "O36": [1.94, 9.04, 2.69], "O48": [8.33, 11.69, 10.88], "O60": [4.63, 8.47, 3.85], "O65": [10.63, 0.54, 10.03], "O73": [10.42, 10.37, 1.07], "O75": [0.43, 10.32, 4.12], "O78": [0.22, 5.71, 3.12], "O84": [10.54, 7.85, 1.97], "Cu109": [0.11, 9.35, 2.16]}}, {"charge": "+1", "unpaired_electrons": 0, "carriers": "on or beside the defect", "lowest_of_the_charges_tried_at_fermi_levels": "above 1.18 eV and below 4.59 eV", "formation_energy_in_r2scan_ev": -1.28, "correction_included_in_hse06_ev": 0.36, "bonds_of_the_added_Cu": "O at 1.92, O at 1.95 Å", "unpaired_electrons_tried_in_either_method": [0, 2], "starts": {"HSE06": 1, "r²SCAN": 15}, "largest_force_ev_per_angstrom": 0.049, "relaxed_positions_of_atoms_that_moved_over_0.15_angstrom": {"O36": [2.09, 9.23, 2.62], "O48": [8.29, 11.78, 10.84], "O60": [4.66, 8.5, 3.85], "O73": [10.44, 10.4, 0.87], "Cu109": [0.45, 9.73, 1.69]}}, {"charge": "0", "unpaired_electrons": 1, "carriers": "on or beside the defect", "formation_energy_in_r2scan_ev": 2.81, "bonds_of_the_added_Cu": "O at 2.01, Hf at 2.90 Å", "atoms_with_most_spin": [{"atom": "Cu109", "spin": 0.55}, {"atom": "Hf7", "spin": 0.18, "from_the_added_atom_angstrom": 2.9, "bonds": "O at 1.96, O at 1.98, O at 2.02, O at 2.15, O at 2.24, Cu at 2.90 Å"}], "other_minima": [{"uncorrected_energy_over_this_in_hse06_ev": 0.32, "unpaired_electrons": 1}], "unpaired_electrons_tried_in_either_method": [1], "starts": {"HSE06": 3, "r²SCAN": 21}, "largest_force_ev_per_angstrom": 0.009, "relaxed_positions_of_atoms_that_moved_over_0.15_angstrom": {"Hf7": [3.78, 8.4, 1.89], "O36": [2.13, 8.88, 2.83], "Cu109": [2.26, 9.63, -0.26]}}, {"charge": "−1", "unpaired_electrons": 0, "carriers": "on or beside the defect", "lowest_of_the_charges_tried_at_fermi_levels": "above 4.59 eV", "formation_energy_in_r2scan_ev": 6.07, "correction_included_in_hse06_ev": -0.03, "bonds_of_the_added_Cu": "Hf at 2.66, Hf at 2.99 Å", "other_minima": [{"uncorrected_energy_over_this_in_hse06_ev": 0.18, "unpaired_electrons": 0}], "unpaired_electrons_tried_in_either_method": [0], "starts": {"HSE06": 2, "r²SCAN": 19}, "largest_force_ev_per_angstrom": 0.02, "relaxed_positions_of_atoms_that_moved_over_0.15_angstrom": {"Hf7": [3.8, 8.57, 1.53], "O36": [2.32, 9.11, 2.68], "O43": [5.84, 8.4, 6.36], "O51": [3.07, 7.27, 0.29], "O56": [1.56, 5.16, 0.68], "O60": [4.96, 8.22, 4.13], "O67": [5.31, 9.87, 1.86], "O70": [5.4, 7.2, 1.89], "O71": [7.06, 5.08, 2.48], "Si104": [2.19, 6.24, 10.61], "Cu109": [3.75, 10.08, -0.67]}}]}